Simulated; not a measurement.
{"formula": "PdGe", "space_group": "Pnma", "property": "relaxed structure and ground state", "method": {"name": "r²SCAN", "program": "dft", "in_general": "The crystal is relaxed with density functional theory in a plane-wave PAW code, using r²SCAN, a meta-GGA functional, with spin. DFT starts from a learned potential's guess (PET-MAD or PET-OMat) where that lies near the starting structure, and from the starting structure too where the guess goes far. A few collinear magnetic orders are tried wherever a moment survives, and the relaxation keeps the starting symmetry unless such an order lowers it. All this is at 0 K, for perfectly ordered crystals, without zero-point energy, spin–orbit coupling, a Hubbard U or long-range dispersion forces."}, "structure": {"cell": {"a": 5.764, "b": 3.572, "c": 6.27}, "sites": [["Pd", "4c", 0.0032, 0.25, 0.191], ["Ge", "4c", 0.1853, 0.25, 0.5786]], "relaxed_in": "r²SCAN", "starting_structure": "a measured one from the Crystallography Open Database", "before_relaxation": {"space_group": "Pnma", "cell": {"a": 5.782, "b": 3.481, "c": 6.259}, "sites": [["Pd", "4c", 0.005, 0.25, 0.188], ["Ge", "4c", 0.19, 0.25, 0.575]]}}, "values": {"volume_Å3_per_atom": 16.14, "density_g_per_cm3": 9.21, "formation_energy_eV_per_atom": -0.418, "cohesive_energy_eV_per_atom": 4.41, "band_gap_eV": 0.0, "magnetic_order": "none"}, "measured": ["Measured at an unlisted temperature: a = 5.782 Å, b = 3.481 Å and c = 6.259 Å (Zeitschrift für Metallkunde 41, 358, 1950; COD 1541126). The relaxed volume is 2.5% larger. In the measured cell, the relaxed fractional coordinates put every atom within 0.04 Å of its measured place."], "notes_on_the_results": {"notes": ["Relaxed PdGe: space group Pnma, 8 atoms in the primitive cell, 16.14 Å³ per atom, 9.21 g/cm³", "Neighbours: Pd has 6 Ge at 2.49 to 2.65 Å and 4 Pd (2 at 2.98 and 2 at 2.99 Å). Ge has 6 Pd at 2.49 to 2.65 Å and 2 Ge at 2.95 Å.", "Formation energy: −0.418 eV per atom, from fcc Pd (space group Fm-3m, ferromagnetic in r²SCAN, unlike the real metal; the moments lower it by about 10 meV per atom) and Ge (space group Fd-3m).", "Magnetism: no moments. No lower state came from starting with parallel spins.", "Band gap (r²SCAN): none, so it is a metal. Its electrons could fill whole bands, but these overlap the next by at least 1.98 eV. The density of states at the Fermi level, averaged over about 0.1 eV, is 0.25 per eV per atom."]}, "run_times": {"this_calculation": ["r²SCAN single point, 5 runs (8 atoms): from 9 s (72 k-points, spin-polarised) to 37 s (672 k-points) on 4 vCPUs, summing to 1.9 min.", "r²SCAN relaxation, 2 runs (8 atoms, 5 steps): 9 s (320 k-points) and 11 s (672 k-points) on 16 vCPUs (AMD EPYC).", "r²SCAN single point with band energies (8 atoms, 320 k-points, bands at 292 k-points): 12 s on 16 vCPUs (Intel Xeon).", "Together these used 16 vCPU-minutes."]}}